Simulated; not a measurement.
{"formula": "Ti4GeSi3", "space_group": "P2_1/m", "property": "barrier to an atom's migration", "of": {"atom": "Si", "mechanism": "vacancy", "path": "the easiest"}, "method": {"name": "r²SCAN in a supercell, on paths from nudged elastic bands in the learned potential PET-MAD", "program": "The DFT code, with UPET 0.3.1 and ASE 3.30 for the paths", "known_error": "For vacancies in eight pure metals in our tests, plain r²SCAN missed measured barriers by 0.12 eV on average."}, "notes": ["The barrier is the least energy, above the lowest form of one isolated vacancy, at which the hops that were found join into an endless path. The energy to make the vacancy, its binding to other defects, and zero-point motion are left out.", "The supercell has 64 atoms and repeats every 8.9 Å, with the crystal's lattice held. The vacancy is neutral, since the crystal is a metal.", "The potential's own values and the size corrections come from structures that the learned potential PET-MAD relaxed and DFT didn't. The potential was trained on r²SCAN.", "Each energy has its own size correction, for the strain between the defect and its periodic copies, which the potential finds in a cell of 256 atoms.", "An element's sites are numbered in the order in which the structure lists them.", "Fixed settings of the search for hops, unless a run says otherwise: BFGS relaxes the defect's forms to 0.015 eV/Å or for 150 steps, whichever comes first. A band starts with 5 to 9 images between its ends, and has springs of 1 eV/Å² and the improved tangent. FIRE moves it to 0.3 eV/Å or for 25 steps, and then, with its top image climbing and looser limits for the others, to 0.04 eV/Å or for 80 steps. A band that passes a resting place is split there. A top image that hasn't settled is then moved on its own, by BFGS. A hop is given up if its ends relax to other places, if over 0.12 eV/Å is left on its top image, or if an atom jumps over 2.2 Å between images. In a larger cell BFGS relaxes each form and saddle to 0.01 eV/Å or for 110 steps, with a saddle kept from moving along its band. Any band still running 120 minutes into the search is stopped, and so is any relaxation at 180 minutes.", "Fixed settings of DFT's correction of a hop: it takes up to 10 quasi-Newton steps, which start from the potential's force constants and move no atom over 0.2 Å. They end once the next is predicted to change the energy by under 0.02 eV, or 0.06 after the last that is allowed, and that change is added. A saddle whose first forces reach 0.15 eV/Å (rms) is also tested by a step off it, if any step is left."], "caution": "Some of these results are doubtful; see the notes after them.", "structure": {"cell": {"a": 5.018, "b": 3.649, "c": 13.133, "beta": 90.07}, "sites": [["Ti", "2e", 0.1252, 0.25, 0.0842], ["Ti", "2e", 0.1288, 0.25, 0.5871], ["Ti", "2e", 0.3662, 0.25, 0.8399], ["Ti", "2e", 0.3715, 0.25, 0.3413], ["Ge", "2e", 0.847, 0.25, 0.7737], ["Si", "2e", 0.6423, 0.25, 0.0223], ["Si", "2e", 0.6446, 0.25, 0.5214], ["Si", "2e", 0.8465, 0.25, 0.2735]], "relaxed_in": "r²SCAN", "starting_structure": "an ordered model of a disordered alloy, made by putting other elements into a structure from the Materials Project or the Crystallography Open Database and relaxing it with the learned potential PET-OMat"}, "values": {"barrier_eV": 1.17, "path_crosses_the_crystal": "along b", "hops_calculated_in_DFT": [{"between": "Si1 and Si1", "length_Å": 2.39, "saddle_above_the_lowest_form_eV": 1.17}, {"between": "Si2 and Si2", "length_Å": 2.4, "saddle_above_the_lowest_form_eV": 1.23}], "neighbours_of_the_moving_atom": {"at_the_limiting_saddle": "4 Ti at 2.49 Å and 2 Si at 2.68 Å", "nearest_other_atom_there": "Ti at 3.40 Å", "nearest_Ti_there_had_they_not_moved": "2.38 Å", "nearest_Ti_when_it_is_on_its_lattice_site": "7 at 2.56 to 2.77 Å"}, "size_correction_in_the_barrier_eV": -0.01, "by_the_learned_potential_alone": {"barrier_eV": 1.25, "energies_along_the_limiting_hop_without_size_correction_eV": [0.48, 0.68, 1.08, 1.26, 1.09, 0.69, 0.48], "limiting_hop_bows_by_Å": 0.0}}, "ground_state": {"method": "r²SCAN", "program": "dft", "energy_above_hull_meV_per_atom": 14, "magnetic_order": "none"}, "notes_on_the_results": {"notes": ["As the potential relaxes it, without DFT, the vacancy is lowest at Si3. It is 0.47 eV higher at Si1 and 0.52 eV higher at Si2.", "For the lowest vacancy and the other saddle, DFT's energy is that of a structure which the potential relaxed and DFT didn't, since DFT's forces on it were already small. Only hops between Si's own sites were tried, though in an alloy a path through another element's may be lower.", "On the potential's vacancy and saddle, r²SCAN found forces of 0.08 eV/Å (rms). Relaxing the saddle in r²SCAN moved atoms by up to 0.04 Å. That took 1 step for the saddle.", "No barrier is given for all three directions, since the lowest path that was found between Si's own sites needs a hop of 4.13 Å, while Ge's lie 2.47 Å from them, so that a cycle of jumps through those, which isn't tried, may be lower.", "In the supercell the potential has 1.26 eV for the saddle that limits its own easiest path, and on the same structures, with no atom moved, a second potential, PET-OMat, has 1.11 eV.", "The search follows a limited number of forms and hops, and can miss a lower path. Of 20 candidate hops, 12 were followed to a saddle."]}, "run_times": {"this_property": ["The learned potential PET-MAD, relaxations and nudged elastic bands for a vacancy's hops (63 atoms, at least 12 paths, minima and saddles relaxed again with 255 atoms): 13 min on 16 vCPUs (Intel Xeon).", "The learned potential PET-MAD, finite-difference Hessian to precondition DFT's steps, 3 runs (63 atoms): 52 to 58 s each on 4 vCPUs (AMD EPYC), summing to 2.8 min.", "r²SCAN single point, 4 runs (63 atoms, 63 k-points): 57 to 77 s each on 16 vCPUs (AMD EPYC), summing to 4.3 min.", "Together these used 4.8 vCPU-hours."]}}